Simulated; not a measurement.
{"formula": "VO2", "space_group": "Pnma", "property": "effective masses", "method": {"name": "r²SCAN+U without spin–orbit coupling or phonons, as the bare bands' conductivity masses, averaged over each edge's carriers at 300 K", "program": "The DFT code and BoltzTraP2 26.3.1"}, "notes": ["A carrier's mass is the harmonic mean over directions.", "The distance to the next band is the least at one k-point, among the states within 0.1 eV of the edge.", "A density-of-states mass is that of one band with both spins which would hold as many carriers.", "The moments are held in their order, which a real crystal may have lost at 300 K. Another order, even of nearly the same energy, can halve or double a heavy mass.", "These masses can depend strongly on the U, and with the same U two codes differed by a quarter in one of our tests. Real carriers in such a crystal may hop as small polarons, which are left out.", "Coordinates of k are in the reciprocal axes of the conventional cell.", "The remaining notes are on the crystal's structure and ground state.", "A crystal with this formula and space group has been made, but this one began from another, predicted structure, and needn't have the same arrangement of atoms.", "r²SCAN+U can choose the wrong magnetic order, or give one to a crystal that really has none.", "A U can give moments to a compound with one d electron that really has none, as it does the metal SrVO₃, and VO₂, whose ions really pair."], "caution": "Some of these results are doubtful; see the notes after them.", "values": {"electron_mass_mₑ": 4.3, "electron_masses_by_direction_mₑ": {"along b": 2.4, "along c": 5.2, "along a": 10}, "electron_density_of_states_mass_mₑ": 3.9, "effective_density_of_conduction_states_at_300_K_per_cm3": 1.9e+20, "conduction_bottom_at": "near k = (0.33, 0, 0)", "distance_to_the_next_conduction_band_of_its_spin_eV": 0.0, "distance_to_the_conduction_bottom_of_the_other_spin_eV": 0.85, "hole_mass_mₑ": 2.4, "hole_masses_by_direction_mₑ": {"along b": 1.4, "along c": 2.9, "along a": 6.9}, "hole_density_of_states_mass_mₑ": 4.0, "effective_density_of_valence_states_at_300_K_per_cm3": 2e+20, "valence_top_at": "near k = (0, 0.23, 0.43)", "distance_to_the_next_valence_band_of_its_spin_eV": 0.0, "distance_to_the_valence_top_of_the_other_spin_eV": 1.48}, "structure": {"cell": {"a": 8.593, "b": 3.021, "c": 10.179}, "sites": [["V", "4c", 0.0596, 0.25, 0.1133], ["V", "4c", 0.0811, 0.25, 0.6028], ["O", "4c", 0.0736, 0.25, 0.4289], ["O", "4c", 0.284, 0.25, 0.139], ["O", "4c", 0.3892, 0.25, 0.4849], ["O", "4c", 0.487, 0.25, 0.7234]], "relaxed_in": "r²SCAN+U (U = 1 eV on V)", "starting_structure": "a calculated one from the Alexandria database"}, "ground_state": {"method": "r²SCAN+U", "program": "dft", "energy_above_hull_meV_per_atom": 75, "magnetic_order": "ferromagnetic"}, "notes_on_the_results": {"notes": ["The gap of these bands, 0.85 eV, is well under HSE06's, 2.33, but HSE06 can overstate the gaps of such compounds, so either may be the nearer.", "The remaining notes are on the crystal's structure and ground state.", "The crystal lies 75 meV per atom above another structure of this formula, one from our own calculations in space group P2_1/c.", "Another structure of this formula, a measured one (COD 3000344) in space group P2_1/c, lies 66 meV per atom below the crystal."], "on_the_method": {"known_error": "We have no test on magnets or on bands as narrow as its electrons', whose masses depend strongly on the functional and the U, and whose real carriers often hop as small polarons."}}, "run_times": {"this_property": ["r²SCAN+U single point with band energies, 6 runs (24 atoms, 168 k-points, spin-polarised): from 32 s (bands at 50 k-points) to 78 s (bands at 278 k-points) on 16 vCPUs, summing to 5.5 min.", "BoltzTraP2, band interpolation and Boltzmann transport (24 atoms, 14 bands, 541 irreducible k-points): 8 s on 4 vCPUs (Intel Xeon).", "Together these used 88 vCPU-minutes."]}}